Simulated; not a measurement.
{"formula": "Ca3InGa3", "space_group": "C2/m", "property": "electric field gradients and quadrupole couplings", "method": {"name": "r²SCAN", "program": "dft", "known_error": "In our tests on 74 crystals, 83 quadrupole couplings of various elements lay typically 10% from the measured ones, and within 25% four times in five, though small ones can be far off."}, "notes": ["The gradients are for atoms at rest. Vzz is the tensor's principal value of largest size. A coupling is the size of eQVzz/h, for the isotope's tabulated quadrupole moment Q (Stone, IAEA, INDC(NDS)-0833, 2021). A site's number counts its element's sites in the structure's order.", "Spin–orbit coupling is left out, which can move the gradients at and beside In. In our tests it moved some heavy elements' by next to nothing, and Bi's in Bi₂Se₃ by over half."], "caution": "Some of these results are doubtful; see the notes after them.", "structure": {"cell": {"a": 11.24, "b": 4.547, "c": 14.817, "beta": 110.28}, "sites": [["Ca", "4i", 0.0255, 0, 0.3755], ["Ca", "4i", 0.1076, 0, 0.925], ["Ca", "4i", 0.2385, 0, 0.2204], ["In", "4i", 0.2602, 0, 0.6058], ["Ga", "4i", 0.3793, 0, 0.4596], ["Ga", "4i", 0.3993, 0, 0.9255], ["Ga", "4i", 0.4689, 0, 0.7767]], "relaxed_in": "r²SCAN", "starting_structure": "a calculated one from the Alexandria database"}, "values": {"sites": {"Ca1": {"Vzz_1e21_V_per_m2": 1.66, "asymmetry": 0.13, "isotope": "43Ca", "quadrupole_coupling_size_MHz": 1.64, "highest_NQR_line_MHz": 0.351}, "Ca2": {"Vzz_1e21_V_per_m2": 0.47, "asymmetry": 0.49, "isotope": "43Ca", "quadrupole_coupling_size_MHz": 0.465, "highest_NQR_line_MHz": 0.097}, "Ca3": {"Vzz_1e21_V_per_m2": -0.87, "asymmetry": 0.07, "isotope": "43Ca", "quadrupole_coupling_size_MHz": 0.859, "highest_NQR_line_MHz": 0.184}, "In": {"Vzz_1e21_V_per_m2": 5.62, "asymmetry": 0.81, "isotope": "115In", "quadrupole_coupling_size_MHz": 105, "highest_NQR_line_MHz": 16.5}, "Ga1": {"Vzz_1e21_V_per_m2": 2.82, "asymmetry": 0.03, "Vzz_axis": "at 54° to its shortest bond (to Ga)", "isotope": "69Ga", "quadrupole_coupling_size_MHz": 11.6, "highest_NQR_line_MHz": 5.82}, "Ga2": {"Vzz_1e21_V_per_m2": 1.53, "asymmetry": 0.67, "Vzz_axis": "along b", "isotope": "69Ga", "quadrupole_coupling_size_MHz": 6.32, "highest_NQR_line_MHz": 3.38}, "Ga3": {"Vzz_1e21_V_per_m2": 3.85, "asymmetry": 0.52, "Vzz_axis": "towards a neighbouring In", "isotope": "69Ga", "quadrupole_coupling_size_MHz": 15.9, "highest_NQR_line_MHz": 8.32}}}, "ground_state": {"method": "r²SCAN", "program": "dft", "energy_above_hull_meV_per_atom": 36, "magnetic_order": "none"}, "notes_on_the_results": {"notes": ["By Löwdin's projections, Ga1's p orbital along the axis of Vzz holds 0.75 electrons, and the two across it 0.82 each on average; Ga2's p orbital along the axis of Vzz holds 0.91 electrons, and the two across it 0.85 each on average; Ga3's p orbital along the axis of Vzz holds 0.76 electrons, and the two across it 0.91 each on average. These counts move charge from anions to cations, so they compare only between sites with like neighbours, and to about 0.03 electron. In our tests an imbalance of under 0.2 electron followed the gradient poorly.", "At Ca1, Ca2, Ca3 and In, a coarser mesh of k-points may change the gradient by up to a quarter, or by 0.04 × 10²¹ V/m² where it is small.", "Where the asymmetry is near 1, Vzz's sign and axis say little."]}, "run_times": {"this_property": ["r²SCAN single point with electric field gradients, 2 runs (14 atoms): 17 s (288 k-points) and 29 s (576 k-points) on 16 vCPUs (AMD EPYC).", "r²SCAN single point (14 atoms, 288 k-points): 22 s on 16 vCPUs (AMD EPYC).", "Together these used 18 vCPU-minutes."]}}